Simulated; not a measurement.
{"formula": "SrGeO3", "space_group": "P-1", "property": "point defect", "of": {"defect": "C on O's site", "site": ["O", "2i", 0.3148, 0.6288, 0.6745]}, "method": {"name": "HSE06 supercell at one k-point, with the atoms held where r²SCAN left them after a search in PBEsol, and corrected for its size", "program": "VASP 6.6.1, with our DFT code for the band gap and the permittivities, and pydefect 0.10.1 for the correction"}, "notes": ["Charges from +4 to −2 were calculated, in a supercell of 120 atoms whose images lie 11.7 Å apart. There, at one mean-value k-point, away from Γ, VASP relaxed 24 defect structures with PBEsol, and then, with r²SCAN, the best at each charge that the defect held. A relaxation stops, often at its first step in the second functional, once it is predicted to gain under 4 meV more in the first or 8 meV in the second, and that gain is counted. One that runs out of steps may have up to 50 meV left. The size correction (after Kumagai and Oba) uses a static permittivity of 8.2 to 10.4 by axis. Of three sites it is on the one that is lowest at a charge of −2, by 1.81 and 3.02 eV in PBEsol. Its other charges were started only there, and on another site its levels may differ. Of the 18 sites that O has, only three were calculated.", "The remaining notes are on the crystal's structure and ground state.", "The gap in r²SCAN is typically 20 to 30% too narrow, by our tests."], "caution": "Some of these results are doubtful; see the notes after them.", "values": {"host_band_gap_eV": 5.25, "stable_charges": [4, 2, 0, -1, -2], "further_charges_may_be_stable": true, "transition_levels": [{"charges": "+4/+2", "above_valence_band_eV": 1.74, "below_conduction_band_eV": 3.51}, {"charges": "+2/0", "above_valence_band_eV": 2.9, "below_conduction_band_eV": 2.34}, {"charges": "0/-1", "above_valence_band_eV": 3.23, "below_conduction_band_eV": 2.02}, {"charges": "-1/-2", "above_valence_band_eV": 3.66, "below_conduction_band_eV": 1.59}]}, "structure": {"cell": {"a": 8.664, "b": 9.956, "c": 11.178, "alpha": 73.93, "beta": 89.95, "gamma": 77.87}, "sites": [["Sr", "2i", 0.0681, 0.1484, 0.1562], ["Sr", "2i", 0.1011, 0.1488, 0.5155], ["Sr", "2i", 0.2483, 0.4979, 0.0105], ["Sr", "2i", 0.2486, 0.5023, 0.5087], ["Sr", "2i", 0.4153, 0.8501, 0.3371], ["Sr", "2i", 0.4237, 0.8425, 0.9858], ["Ge", "2i", 0.0032, 0.4952, 0.7507], ["Ge", "2i", 0.1056, 0.7909, 0.2165], ["Ge", "2i", 0.2406, 0.2034, 0.861], ["Ge", "2i", 0.2546, 0.7949, 0.7108], ["Ge", "2i", 0.4, 0.2037, 0.359], ["Ge", "2i", 0.4972, 0.5068, 0.7487], ["O", "2i", 0.0037, 0.5866, 0.86], ["O", "2i", 0.0426, 0.4141, 0.4035], ["O", "2i", 0.0774, 0.8963, 0.635], ["O", "2i", 0.0903, 0.1094, 0.8434], ["O", "2i", 0.1234, 0.6265, 0.178], ["O", "2i", 0.1308, 0.7631, 0.3757], ["O", "2i", 0.1849, 0.3684, 0.7403], ["O", "2i", 0.2308, 0.8965, 0.1409], ["O", "2i", 0.2436, 0.76, 0.8708], ["O", "2i", 0.2507, 0.2393, 0.0035], ["O", "2i", 0.2732, 0.1024, 0.3294], ["O", "2i", 0.3148, 0.6288, 0.6745], ["O", "2i", 0.3675, 0.2398, 0.5009], ["O", "2i", 0.3836, 0.3672, 0.2382], ["O", "2i", 0.4015, 0.8937, 0.6467], ["O", "2i", 0.42, 0.0971, 0.8444], ["O", "2i", 0.4539, 0.5865, 0.3588], ["O", "2i", 0.4949, 0.4154, 0.903]], "relaxed_in": "r²SCAN", "starting_structure": "a measured one from the Crystallography Open Database"}, "ground_state": {"method": "r²SCAN", "program": "our DFT code", "energy_above_hull_meV_per_atom": 0, "magnetic_order": "none"}, "notes_on_the_results": {"notes": ["VASP then ran HSE06 on seven of the defect's structures and on the perfect cell, with the atoms held. Those are the states that were stable in r²SCAN or might become so, and the hybrid hasn't tested any other charge. The valence-band top is the perfect cell's highest level, moved by r²SCAN's step from its k-point to the true top, and the gap of 5.2 eV is HSE06's by our DFT code.", "As the Fermi level rises through the gap, the defect's charge goes from +4 to +2, then 0, then −1, then −2. (+4/+2) lies 1.74 eV above the valence-band top and 3.51 eV below the conduction-band bottom. It takes more than one electron at once (negative U), and there the charge +3 lies 0.51 eV higher. (+2/0) lies 2.90 eV above the valence-band top and 2.34 eV below the conduction-band bottom. It takes more than one electron at once, but there the charge +1 lies 0.06 eV higher, so near that a negative U isn't shown. (0/−1) lies 3.23 eV above the valence-band top and 2.02 eV below the conduction-band bottom. (−1/−2) lies 3.66 eV above the valence-band top and 1.59 eV below the conduction-band bottom.", "Counting from the valence-band top, the study from r²SCAN's energies, in the same gap, has (+4/+2) at 1.62 eV; (+2/+1) at 2.87 eV; (+1/−1) at 2.90 eV; (−1/−2) at 3.71 eV.", "At a charge of −2, it has 3 Ge at 1.87 to 2.01 Å and 1 Sr at 2.70 Å, where O had 2 Ge at 1.78 to 1.82 Å and 1 Sr at 2.64 Å, and lies 0.6 Å off the site. At a charge of −1, with one unpaired electron and 68% of the atoms' spin on one C, it has 3 Ge at 1.91 to 2.13 Å and 1 Sr at 2.83 Å, where O had 2 Ge at 1.78 to 1.82 Å and 1 Sr at 2.64 Å, and lies 0.7 Å off the site. At a charge of 0, it has 1 O at 1.54 Å, 2 Ge at 1.91 to 1.95 Å and 1 Sr at 2.80 Å, where O had 2 Ge at 1.78 to 1.82 Å and 1 Sr at 2.64 Å, and lies 0.7 Å off the site, and one O atom has moved 1.3 Å towards the defect's site. At a charge of +2, it has 2 O at 1.28 to 1.44 Å, where O had 2 Ge at 1.78 to 1.82 Å and 1 Sr at 2.64 Å (of which 1 Sr is now 3.97 Å away and 2 Ge are now 2.06 to 2.29 Å away), and lies 1.4 Å off the site, and one Ge atom has moved 1.4 Å off its site. At a charge of +4, it has 2 O at 1.22 to 1.33 Å, where O had 2 Ge at 1.78 to 1.82 Å and 1 Sr at 2.64 Å (of which 1 Sr is now 4.00 Å away and 2 Ge are now 2.06 to 3.59 Å away), and lies 1.5 Å off the site, and one Ge atom has moved 1.5 Å off its site.", "At a charge of +1, HSE06 leaves a force of 0.8 eV/Å, net of any in the perfect cell, on an atom of a localised state that misses being stable by 0.06 eV, so that state might gain up to some tenths of an eV by relaxing.", "No charge more positive than +4 was calculated, though it may reach one, so a level may be missing. Only the nearest neighbours are listed, so longer bonds may be left out.", "HSE06 often makes so wide a gap too narrow, by a few tenths of an eV or, in the widest, by over 2 eV, so levels may lie further from one edge or both than is given, and one just inside the true gap may be missed."], "on_the_method": {"known_error": "Only two deep acceptors' levels were checked, which were 0.06 and 0.13 eV deeper than measured."}}, "run_times": {"this_property": ["Our DFT code, r²SCAN single point (60 atoms, 12 k-points): 23 s on 4 vCPUs (Intel Xeon 6975P-C).", "Our DFT code, HSE06 single point with band energies (60 atoms, 8 k-points, bands at 1 k-point): 7.6 min on 32 vCPUs (Intel Xeon).", "Our DFT code, r²SCAN single point with band energies (60 atoms, 24 k-points, bands at 4 k-points): 90 s on 4 vCPUs (Intel Xeon 6975P-C).", "Our DFT code, r²SCAN DFPT Γ-point phonons, permittivity and Born charges with their ground state (60 atoms, 12 k-points, further k-points of its own for the field's response): 6.8 min on 16 vCPUs (AMD EPYC).", "pydefect, finite-size charge corrections, 34 runs: 2 to 5 s each on 4 vCPUs, summing to 77 s.", "Its runs, timed or not, include those on the perfect crystal, and the semilocal search for the defect's structures."]}}